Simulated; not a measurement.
{"formula": "CaTe2O5", "space_group": "P2_1/c", "property": "relaxed structure and ground state", "method": {"name": "revPBE", "program": "dft", "in_general": "The crystal is relaxed with density functional theory in a plane-wave PAW code, using revPBE, a GGA functional, with spin. DFT starts from a learned potential's guess (PET-MAD or PET-OMat) where that lies near the starting structure, and from the starting structure too where the guess goes far. A few collinear magnetic orders are tried wherever a moment survives, and the relaxation keeps the starting symmetry unless such an order lowers it. All this is at 0 K, for perfectly ordered crystals, without zero-point energy, spin–orbit coupling, a Hubbard U or long-range dispersion forces."}, "structure": {"cell": {"a": 9.984, "b": 6.089, "c": 11.231, "beta": 112.54}, "sites": [["Ca", "4e", 0.04, 0.1882, 0.1452], ["Te", "4e", 0.2426, 0.6753, 0.2031], ["Te", "4e", 0.3518, 0.1317, 0.4844], ["O", "4e", 0.1142, 0.6444, 0.5743], ["O", "4e", 0.1157, 0.5295, 0.2658], ["O", "4e", 0.2215, 0.5004, 0.8324], ["O", "4e", 0.2181, 0.0856, 0.5856], ["O", "4e", 0.4615, 0.6152, 0.0794]], "relaxed_in": "revPBE", "starting_structure": "a measured one from the Crystallography Open Database", "before_relaxation": {"space_group": "P2_1/c", "cell": {"a": 9.382, "b": 5.709, "c": 11.132, "beta": 115.11}, "sites": [["Ca", "4e", 0.0191, 0.2031, 0.139], ["Te", "4e", 0.264, 0.678, 0.2205], ["Te", "4e", 0.3491, 0.1447, 0.4904], ["O", "4e", 0.1183, 0.6442, 0.5884], ["O", "4e", 0.1455, 0.5105, 0.2882], ["O", "4e", 0.203, 0.5176, 0.8467], ["O", "4e", 0.2264, 0.0903, 0.5982], ["O", "4e", 0.4774, 0.6062, 0.0903]]}}, "values": {"volume_Å3_per_atom": 19.71, "density_g_per_cm3": 3.95, "formation_energy_eV_per_atom": -1.51, "band_gap_eV": 3.8, "least_direct_gap_eV": 3.81, "magnetic_order": "none"}, "measured": ["Measured at an unlisted temperature: a = 9.382 Å, b = 5.709 Å, c = 11.132 Å and β = 115.11° (Weil and Stöger, Acta Crystallographica C, 2008; COD 2016767). The relaxed volume is 16.8% larger. In the measured cell, the relaxed fractional coordinates put every atom within 0.31 Å of its measured place."], "notes_on_the_results": {"notes": ["Relaxed CaTe₂O₅: space group P2_1/c, 32 atoms in the primitive cell, 19.71 Å³ per atom, 3.95 g/cm³", "Neighbours: Ca has 6 O at 2.35 to 2.53 Å [1 more O at 3.31 Å]. Te1 has 3 O (1 at 1.88, 1 at 1.89 and 1 at 2.02 Å) [TeO₃ trigonal pyramid]. Te2 has 4 O at 1.88 to 2.24 Å. O1 and O2 have 1 Te at 1.88 to 1.89 Å and 2 Ca at 2.35 to 2.44 Å. O3 has 1 Te at 1.88 Å and 1 Ca at 2.47 Å. O4 has 2 Te at 2.02 and 2.08 Å (121° apart) and 1 Ca at 2.53 Å. O5 has 2 Te at 1.92 and 2.24 Å (103° apart). The shortest Ca–Ca distance is 3.81 Å.", "Formation energy: −1.510 eV per atom, from fcc Ca (space group Fm-3m), trigonal Te (space group P3_121) and O₂ molecules.", "Magnetism: no moments survive from a start with parallel spins.", "Band gap (revPBE): 3.80 eV, indirect, from a point near k = (0.38, 0.12, 0.17) to Γ. The least direct gap is 3.81 eV, at Γ. Here k is in the reciprocal axes of the conventional cell."]}, "run_times": {"this_calculation": ["The learned potential PET-MAD, first guess at the structure, which DFT may not use (32 atoms): 17 s on 4 vCPUs (AMD EPYC).", "revPBE single point (32 atoms, 16 k-points, spin-polarised): 47 s on 4 vCPUs (Intel Xeon).", "revPBE single point (32 atoms, 60 k-points): 15 s on 16 vCPUs (AMD EPYC).", "revPBE relaxation, 2 runs (32 atoms, 16 k-points): 21 s (2 steps) and 26 s (10 steps) on 16 vCPUs (AMD EPYC).", "revPBE single point with band energies, 2 runs (32 atoms, 16 k-points): 16 s (bands at 20 k-points) and 30 s (bands at 56 k-points) on 16 vCPUs.", "Together these used 33 vCPU-minutes."]}}